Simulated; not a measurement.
{"formula": "Ta10Ge7", "space_group": "P-31m", "property": "optical response and colour of a metal", "method": {"name": "r²SCAN", "program": "dft", "known_error": "In our tests on 21 metals, its reflectance near 633 nm missed the measured one by 4 percentage points in the median, but by 19 to 28 in copper, TiN and AuAl₂, and in an earlier test by 38 in VN."}, "notes": ["The spectrum is that of independent particles, without local fields or spin–orbit coupling. The free electrons' damping isn't calculated, but taken as 0.1 eV. The transitions between bands are smeared by 0.1 eV, and their lifetimes, which would smooth peaks and dips, are left out.", "A reflectance is a flat surface's at normal incidence, and the colour is that of its mirror reflection in daylight. They and ε are means over polarisations. The film is free-standing and has that mean ε, and the sunlight is AM1.5G. The sphere is far smaller than the wavelength, and a value for a range is a mean over photon energy.", "The lowest plasmon is taken as the first energy at which ε₁ rises through zero with an ε₂ under 2, or under 5 if that zero is sharp. The strongest peak of energy loss can lie far higher. Over 8 eV ε₁ often grazes zero, so the plasmon can be many eV wide, and another zero could have counted. Its energy hasn't been tested against measurement."], "values": {"unscreened_plasma_energy_of_free_electrons_eV": 2.98, "least_unscreened_plasma_energy_over_polarisations_eV": 2.93, "polarisation_of_plasmon_and_onset": "none, as they are those of the mean ε", "lowest_plasmon_eV": 20.66, "interband_onset_eV": null, "reflectance_percent": {"450 nm": 48, "550 nm": 53, "633 nm": 57, "650 nm": 57}, "permittivity_at_633_nm": {"ε1": -1.0, "ε2": 23}, "interband_ε2": {"0.5 eV": 75, "0.75 eV": 51, "1 eV": 40, "1.25 eV": 37, "1.5 eV": 35, "2 eV": 22, "3 eV": 16, "5 eV": 12}, "plasmonic_quality_−ε1/ε2_at_633_nm": 0.05, "colour_CIELAB": {"L*": 78, "a*": 2, "b*": 5, "C*": 6}, "sunlight_absorbed_by_an_opaque_piece_percent": 42, "daylight_through_a_10_nm_film_percent": 23, "width_of_hyperbolic_range_eV": 0.0, "absorption_of_a_small_sphere_in_water_um2_per_um3": {"400 to 700 nm": 14, "700 to 1350 nm": 4.1}, "mean_interband_ε2_from_800_to_2500_nm": 45}, "structure": {"cell": {"a": 7.756, "c": 5.382}, "sites": [["Ta", "2c", "1/3", "2/3", 0], ["Ta", "2d", "1/3", "2/3", 0.5], ["Ta", "6k", 0.2621, 0, 0.2767], ["Ge", "1a", 0, 0, 0], ["Ge", "6k", 0.3925, 0, 0.7551]], "relaxed_in": "r²SCAN", "starting_structure": "a guess, made by putting other elements into another crystal's structure, and relaxing or resizing it with learned potentials"}, "ground_state": {"method": "r²SCAN", "program": "dft", "energy_above_hull_meV_per_atom": 52, "magnetic_order": "none"}, "notes_on_the_results": {"notes": ["The free electrons' plasma energy is 2.98 eV (2.9 across c and 3.1 along c). The mean ε₁ first rises through zero at 0.87 eV, but with an ε₂ of 46 that is too damped to count as a plasmon. The lowest zero that is sharp, or has little loss, is the plasmon at 20.66 eV.", "The mean ε₂ of the transitions between bands is already over 1 at 0.3 eV, the lowest energy that is looked at, so no onset is given. A clear window, in which it stays under 1 just above the plasmon, is looked for only where the plasmon lies under 5 eV.", "At 633 nm, by axis, ε is 0.92 + 23i across c and −5.0 + 22i along c. Depending on the polarisation, it reflects 55% across c and 60% along c, a contrast of 5 points.", "The absorption of a small sphere of it in water has no strong, clear peak between 0.5 and 5 eV, but rises to 38 μm² per μm³ by 5 eV. The sphere's plasmon needs ε₁ near −3.5 and a small ε₂.", "From 1.74 eV to 2.39 eV, ε₁ is negative for one polarisation and positive for another, and that is the widest of several such stretches. But to count as hyperbolic it has to be larger in size than ε₂ in both, and no such range is 0.05 eV wide. Within that stretch it comes nearest at 1.88 eV, where ε is 1.3 + 24i across c and −5.7 + 24i along c."]}, "run_times": {"this_property": ["r²SCAN single point with independent-particle optics (17 atoms, 288 k-points, 250 bands, k·p interpolation between the k-points): 99 s on 16 vCPUs (Intel Xeon)."]}}